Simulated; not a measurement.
{"formula": "Rb3AgS2", "space_group": "R-3c", "property": "refractive index and optical absorption", "method": {"name": "r²SCAN+rVV10 by independent particles, moved to HSE06's gap, without excitons, local fields, phonons or spin–orbit coupling", "program": "dft", "known_error": "In our tests on 54 crystals with direct gaps over 1.2 eV, it missed the refractive index measured below the gap by 3% on average, while Abbe numbers were about a quarter too high, and absorption near the edge was often only half the measured."}, "notes": ["The onsets share the error of HSE06's gap. In our tests on 80 compounds of Cu or Ag, HSE06 missed the measured gap by 0.35 eV on average, and was usually too narrow.", "The remaining notes are on the crystal's structure and ground state.", "r²SCAN+rVV10 puts Cu's and Ag's filled d levels too high, so such a compound's gap is typically 0.6 to 1.1 eV too narrow, and can close."], "values": {"refractive_index_at_long_wavelengths": 1.87, "electronic_permittivity": 3.5, "refractive_index_at_589_nm": 1.95, "refractive_index_at_589_nm_by_polarisation": {"across c": 1.87, "along c": 2.09}, "birefringence_at_long_wavelengths": 0.186, "birefringence_at_589_nm": 0.22, "abbe_number": 15, "onset_of_direct_absorption_at_1_per_μm_eV": 3.83, "onset_above_band_gap_eV": 0.64, "onset_of_direct_absorption_at_10_per_μm_eV": 4.21, "direct_absorption_at_589_nm_per_μm": 0, "efficiency_of_an_ideal_solar_cell_0.5_μm_thick_by_direct_absorption_percent": 0.5}, "structure": {"cell": {"a": 8.912, "c": 18.302}, "sites": [["Rb", "18e", 0.2776, 0, 0.25], ["Ag", "6b", 0, 0, 0], ["S", "12c", 0, 0, 0.1277]], "relaxed_in": "r²SCAN+rVV10", "starting_structure": "a guess, made by putting other elements into another crystal's structure, and relaxing or resizing it with learned potentials"}, "ground_state": {"method": "r²SCAN+rVV10", "program": "dft", "energy_above_hull_meV_per_atom": 0, "magnetic_order": "none"}, "notes_on_the_results": {"notes": ["Every transition is moved up by 0.67 eV, which makes the least direct gap 3.18 eV, as in HSE06. That is also its band gap.", "The transition across r²SCAN+rVV10's least direct gap, at Γ, is forbidden or nearly so: its Kane energy 2|p|²/m is under 0.01 eV. The first transition at that point whose mean Kane energy is 1 eV or more lies 0.66 eV higher.", "Direct absorption that is under 1 per μm, but can still matter in a thick piece, begins at the least direct gap of 3.18 eV.", "Some polarisation reaches 1 per μm at 3.82 eV, and at 3.92 eV all of them do, a spread of 0.10 eV. By axis, it is first reached at 3.82 eV across c and 3.92 eV along c.", "Up to 10 eV, the mean ε₂, smoothed by 0.1 eV, has peaks of 5.8 at 4.8 eV, 6.9 at 6.0 eV and 2.3 at 8.0 eV.", "Sunlight (AM1.5G) offers 1.1 mA/cm² above the band gap of 3.18 eV, of which a film 500 nm thick on a mirror, with no reflection at its front, absorbs 0.2. With only the radiative loss of a perfect absorber with that gap, a film's efficiency would be 0.5%."]}, "run_times": {"this_property": ["HSE06 single point with band energies (12 atoms, 3×3×3 k-mesh, bands at 3 k-points): 23 s on 16 vCPUs (AMD EPYC).", "r²SCAN+rVV10 single point with independent-particle optics (12 atoms, 50 k-points, 130 bands, k·p interpolation between the k-points): 41 s on 4 vCPUs (AMD EPYC).", "r²SCAN+rVV10 single point with independent-particle optics (12 atoms, 50 k-points, 1 k-point for the optics, 29 empty bands): 26 s on 4 vCPUs (AMD EPYC).", "Together these used 11 vCPU-minutes."]}}